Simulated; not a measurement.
{"formula": "GeSi", "space_group": "P-3m1", "property": "phonon spectrum", "method": {"name": "harmonic phonons by finite displacements in r²SCAN", "program": "The DFT code for the forces and phonopy 4.13 for the interpolation, with our own scripts for the force constants and sums", "known_error": "In our tests of r²SCAN on insulators without moments, the highest optical frequency at Γ, without any longitudinal shift, was typically 1.3% from the measured one (91 crystals) and the entropy at 298 K 1.2% (62), with nine in ten within about 6 and 4%, but one soft polar mode was 30% too low."}, "notes": ["The force constants are from frozen waves at 8 distinct wavevectors, on a superlattice that is at least 12 Å across.", "The LO–TO splitting is from Born charges and ε∞ found by perturbation theory with r²SCAN.", "The sums over the modes are given whether or not the crystal survives to each temperature, and leave out anharmonicity and thermal expansion.", "An instability between the calculated wavevectors could be missed, as could a weak one to a uniform strain.", "The Debye temperature is that of a Debye spectrum with the same mean frequency, and can lie far from the usual one, which rests on the sound waves.", "The dispersion's lines are in the reciprocal axes of the conventional cell, and run from Γ up to the wave that doubles the primitive cell. A point with * is interpolated, which is least sure for the lowest branches, and can make a real mode imaginary. At ζ = 0 the longitudinal modes have their shift for that direction."], "caution": "The crystal's structure or ground state is in some doubt; see the notes after the results.", "values": {"has_imaginary_modes": false, "highest_frequency_cm-1": 490, "optical_frequencies_at_gamma_cm-1": [85, 85, 257, 298, 298, 333, 444, 490, 490], "frequencies_at_zone_boundary_cm-1": {"A": [57, 57, 90, 90, 150, 200, 297, 297, 338, 445, 485, 485], "M": [66, 124, 137, 141, 235, 244, 287, 312, 331, 410, 431, 455], "L": [75, 104, 107, 145, 250, 262, 285, 328, 344, 408, 430, 448]}, "dispersion_cm-1": {"(ζ, 0, 0)": {"ζ = 0": [0, 0, 0, 85, 85, 257, 298, 298, 333, 444, 490, 490], "ζ = 1/8*": [39, 42, 73, 100, 130, 247, 292, 294, 334, 434, 481, 484], "ζ = 1/4": [63, 81, 124, 126, 197, 240, 278, 288, 336, 414, 465, 468], "ζ = 3/8*": [68, 111, 138, 142, 216, 261, 286, 288, 335, 404, 447, 456], "ζ = 1/2": [66, 124, 137, 141, 235, 244, 287, 312, 331, 410, 431, 455]}, "(ζ, ζ, 0)": {"ζ = 0": [0, 0, 0, 85, 85, 257, 298, 298, 333, 444, 490, 490], "ζ = 1/6*": [86, 90, 125, 157, 197, 242, 270, 289, 335, 410, 455, 464], "ζ = 1/4": [108, 120, 138, 198, 207, 242, 278, 290, 329, 401, 417, 458], "ζ = 1/3*": [116, 137, 137, 217, 217, 217, 292, 307, 307, 397, 397, 459], "ζ = 1/2": [66, 124, 137, 141, 235, 244, 287, 312, 331, 410, 431, 455]}, "(0, 0, ζ)": {"ζ = 0": [0, 0, 0, 85, 85, 257, 298, 298, 333, 444, 490, 490], "ζ = 1/8*": [21, 21, 46, 86, 86, 252, 298, 298, 334, 444, 489, 489], "ζ = 1/4*": [39, 39, 88, 88, 90, 237, 297, 297, 336, 445, 488, 488], "ζ = 3/8*": [52, 52, 90, 90, 129, 215, 297, 297, 338, 445, 486, 486], "ζ = 1/2": [57, 57, 90, 90, 150, 200, 297, 297, 338, 445, 485, 485]}}, "density_of_states": {"bin_width_cm-1": 25, "percent_of_modes": [0, 1, 3, 7, 12, 7, 3, 3, 6, 5, 5, 13, 3, 8, 0, 2, 8, 4, 9, 2]}, "mean_frequency_cm-1": 262, "mean_frequency_by_element_cm-1": {"Ge": 197, "Si": 326}, "debye_temperature_of_the_mean_frequency_K": 502, "widest_gap_cm-1": 50, "branch_groups": [{"branches": 9, "range_cm-1": [0, 344], "kinetic_energy_percent": {"Ge": 65, "Si": 35}}, {"branches": 3, "range_cm-1": [394, 490], "kinetic_energy_percent": {"Si": 96}}], "zero_point_energy_meV_per_atom": 48.6, "vibrational_free_energy_meV_per_atom": {"50 K": 48, "100 K": 46, "200 K": 34, "298 K": 12, "600 K": -93, "1000 K": -290}, "vibrational_entropy_J_per_K_mol_atoms": {"50 K": 1.9, "100 K": 6.8, "200 K": 16.8, "298 K": 24.8, "600 K": 40.8, "1000 K": 53.3}, "isochoric_heat_capacity_J_per_K_mol_atoms": {"50 K": 4.2, "100 K": 10.5, "200 K": 18.3, "298 K": 21.4, "600 K": 24.0, "1000 K": 24.6}, "isochoric_specific_heat_at_298_K_J_per_g_K": 0.425, "mean_on_site_force_constant_N_per_m": {"Ge": 203, "Si": 202}, "rms_displacement_along_one_axis_at_298_K_Å": {"Ge": 0.081, "Si": 0.079}, "rms_displacement_along_one_axis_at_0_K_Å": {"Ge": 0.04, "Si": 0.049}, "rms_displacement_by_axis_at_298_K_Å": {"Ge": {"c": 0.076, "perpendicular to c": 0.083}, "Si": {"c": 0.078, "perpendicular to c": 0.079}}}, "measured": ["Measured on Si0.5Ge0.5 (diamond-type random alloy, Fd-3m): highest zone-centre phonon 490 cm⁻¹ (film, 300 K, Raman scattering)."], "structure": {"cell": {"a": 3.908, "c": 6.463}, "sites": [["Ge", "2d", "1/3", "2/3", 0.0677], ["Si", "2d", "1/3", "2/3", 0.4413]], "relaxed_in": "r²SCAN", "starting_structure": "a calculated one from the Alexandria database"}, "ground_state": {"method": "r²SCAN", "program": "dft", "energy_above_hull_meV_per_atom": 27, "magnetic_order": "none"}, "notes_on_the_results": {"notes": ["The optical frequencies at Γ are without the shift of the longitudinal modes, which takes none above the highest.", "The zone's boundary is listed only where a wave doubles the cell. The softest mode there has 100% of its kinetic energy on Ge, and moves the atoms mostly perpendicular to c. Ge moves furthest.", "The remaining notes are on the crystal's structure and ground state.", "Another structure of this formula, one from the Materials Project in space group P2_1, lies 19 meV per atom below the crystal.", "In r²SCAN, a gap as narrow as this crystal's is often half the real one, or less."]}, "run_times": {"this_property": ["r²SCAN single point, 5 runs (4 atoms, 864 k-points): 25 to 43 s each on 4 vCPUs (AMD EPYC), summing to 2.6 min.", "r²SCAN single point, 24 runs: from 12 s (8 atoms, 432 k-points) to 27 s (16 atoms, 216 k-points) on 16 vCPUs (AMD EPYC), summing to 7.5 min.", "r²SCAN DFPT permittivity and Born charges with their ground state (4 atoms, 450 k-points, further k-points of its own for the field's response): 29 s on 16 vCPUs (AMD EPYC).", "phonopy, phonon spectrum and thermal properties from given force constants (4 atoms): 2 s on 4 vCPUs (AMD EPYC).", "phonopy, phonon density of states from given force constants (4 atoms): 2 s on 4 vCPUs (AMD EPYC).", "phonopy, phonon dispersion from given force constants (4 atoms): 2 s on 4 vCPUs (AMD EPYC).", "Together these used 2.3 vCPU-hours."]}}